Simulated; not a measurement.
{"formula": "CsCoPuCl6", "space_group": "C2", "property": "relaxed structure and formation energy", "method": {"name": "r²SCAN+U (U = 2.3 eV on Co and 1 eV on Pu)", "program": "our DFT code", "known_error": "On 18 oxides and halides of Np and Pu in our tests, each left out of the fit of its elements' energies, it missed measured formation enthalpies by 0.04 eV per atom on average, but, partly against estimated enthalpies, it put some halides 0.05 to 0.27 too low."}, "notes": ["A learned potential took the relaxation's first steps, and DFT finished it. No distortion of lower symmetry was looked for, except any that an order of spins or orbitals brings, so the crystal may be unstable against one.", "The values with spin–orbit coupling rest on a further run, with no atom moved and the spins started along c. All the others leave it out.", "The hull is built from a list of measured and predicted phases of these elements, in the same method. Most of those were relaxed by a learned potential and then loosely by DFT, which in a few left the potential's cell as it was.", "The energies of the metals with a U, and of O₂, F₂ and Cl₂, each have a shift that is fitted to measured formation enthalpies.", "The density takes Pu's mass number as 244.", "A label such as Cl1 counts that element's sites, in the structure's order.", "The crystal's structure is within 0.1 Å of space group P312.", "The formation energy is relative to bcc Cs, Co's fitted energy, Pu's fitted energy and Cl₂'s fitted energy.", "Our list of phases has no other structure of this formula, so none was compared.", "The moments on plutonium are the spins alone, without the orbital moment, which opposes the spin and is usually as large or larger. The real moments on plutonium, and their order, may be quite different, or they may vanish. With five 5f electrons plutonium's real moment is about 1 μB at most, and with six it is zero, so a larger spin here doesn't mean a larger real moment.", "Plutonium has no stable isotope, so this crystal is radioactive.", "The formation energy isn't corrected for spin–orbit coupling.", "In our tests on five chlorides and bromides, the gap in r²SCAN with a U was up to 1.5 eV too narrow.", "With spin–orbit coupling a gap in r²SCAN+U is usually too narrow, so it needn't be nearer the real one than the gap without.", "r²SCAN+U can choose the wrong magnetic order, or give one to a crystal that really has none.", "With a U, an order of the d orbitals can distort a crystal far more than it really does."], "caution": "Some of these results are doubtful; see the notes after them.", "values": {"formation_energy_eV_per_atom": -1.948, "energy_above_hull_meV_per_atom": 38, "band_gap_eV": 2.0, "gap_is_direct": true, "least_direct_gap_eV": 2.0, "density_g_per_cm3": 3.46, "volume_Å3_per_atom": 34.56, "magnetic_order": "ferrimagnetic", "kind_of_order_is_decided_in_this_method": false, "net_moment_μB_per_formula_unit": 2.0, "band_gap_with_spin_orbit_eV": 1.8, "dimensions_of_bonding": 3, "is_polar": false, "nearest_neighbours_Å": {"Co–Cl": 2.47, "Pu–Cl": 2.72, "Cs–Cl": 3.49}, "neighbours": {"Cs": "6 Cl (4 at 3.49 and 2 at 3.50 Å) [CsCl₆ octahedron, angles 77 to 106°]", "Co": "6 Cl (2 at 2.47, 2 at 2.48 and 2 at 2.49 Å) [CoCl₆ octahedron, angles 87 to 96°]", "Pu": "6 Cl (2 at 2.72, 2 at 2.73 and 2 at 2.75 Å) [PuCl₆ octahedron, angles 77 to 97°]", "Cl1": "1 Co at 2.49 Å, 1 Pu at 2.72 Å and 1 Cs at 3.50 Å", "Cl2": "1 Co at 2.47 Å, 1 Pu at 2.75 Å and 1 Cs at 3.49 Å", "Cl3": "1 Co at 2.48 Å, 1 Pu at 2.73 Å and 1 Cs at 3.49 Å"}, "shortest_distances_of_other_pairs_Å": {"Co–Pu": 3.92}, "lowest_mixture_of_other_formulas": [{"formula": "CsCoCl3", "space_group": "P6_3/mmc", "share_of_atoms": 0.556, "formation_energy_eV_per_atom": -1.607, "structure_is_from": "the Materials Project"}, {"formula": "PuCl3", "space_group": "P6_3/m", "share_of_atoms": 0.444, "formation_energy_eV_per_atom": -2.461, "structure_is_from": "the Materials Project"}], "energy_above_that_mixture_meV_per_atom": 38}, "structure": {"cell": {"a": 6.772, "b": 11.832, "c": 7.763, "beta": 90.22}, "sites": [["Cs", "2a", 0, 0, 0], ["Co", "2b", 0, 0.3341, 0.5], ["Pu", "2b", 0, 0.6654, 0.5], ["Cl", "4c", 0.1263, 0.4864, 0.3095], ["Cl", "4c", 0.1593, 0.193, 0.3111], ["Cl", "4c", 0.2023, 0.8234, 0.3141]], "relaxed_in": "r²SCAN+U (U = 2.3 eV on Co and 1 eV on Pu)", "before_relaxation": {"source": "a calculated one from the Alexandria database", "space_group": "P312", "cell": {"a": 6.787, "c": 7.812}, "sites": [["Cs", "1a", 0, 0, 0], ["Co", "1d", "1/3", "2/3", 0.5], ["Pu", "1f", "2/3", "1/3", 0.5], ["Cl", "6l", 0.0252, 0.3855, 0.6871]]}}, "repeats": [{"of": "relaxation and ground state", "report": ["VASP relaxed CsCoPuCl₆ again in r²SCAN+U, from our DFT code's structure and magnetic order, with VASP's own PAW files. Our DFT code's values are in brackets.", "It has space group C2 (within 0.1 Å of space group P312), with a = 6.762 Å (6.772 Å), b = 11.822 Å (11.832 Å), c = 7.773 Å (7.763 Å), β = 90.23° (90.22°), and no atom shifted by more than 0.004 Å within the cell.", "Formation energy: −1.944 eV per atom (−1.948).", "Volume: 34.52 Å³ per atom (34.56).", "Gap: 1.97 eV (2.00).", "Largest site moment: 4.71 μB (4.72).", "VASP's U acts within its atomic spheres, on other orbitals than our DFT code's, so the codes differ more than they would without a U. VASP's fitted energies for Co, Pu and Cl were matched to our DFT code's results, so the formation energies agree partly by construction.", "In the repeat of the ground state's state, each element's largest moment in μB is Co 2.71 (2.69) and Pu 4.71 (4.72).", "The repeat ended in the magnetic order that it was started in.", "VASP can't search for the lowest filling of the d and f orbitals, so it was started from the one that our DFT code found, and kept that. Started from free atoms instead, it finds another filling, with a gap of about 1.8 eV, 8 meV per atom higher."], "run_times": {"this_calculation": ["The learned potential PET-OMat, finite-difference Hessian to precondition DFT's relaxation (9 atoms): 8 s on 4 vCPUs (AMD EPYC)."]}}], "notes_on_the_results": {"notes": ["The crystal's relaxation began in space group P312 with 9 atoms in the primitive cell, and didn't keep that symmetry.", "Through its 6 Cl, Co shares edges with 3 Pu. Through its 6 Cl, Pu shares edges with 3 Co. That count leaves out Cs.", "The magnetic order is undecided, since the lowest states are too close to rank with confidence.", "Occupations of the d and f shells' natural orbitals, out of 1 for each spin, with U = 2.3 eV on Co and 1 eV on Pu: Co, majority 1.00 × 5 and minority 1.00, 0.99, 0.13, 0.12, 0.03; Pu, majority 1.00, 0.99 × 4, 0.07, 0.06 and minority 0.05, 0.04, 0.03, 0.02, 0.01 × 2, 0.00. These 5f orbitals are found without spin–orbit coupling, which would mix them, so the real states are combinations of them.", "The electrons with a U may settle in several states, and this is the lowest that a search found in this cell. The orbitals with a U have less symmetry than the starting structure, and the atoms were free to follow.", "The band gap is direct, at a point near k = (0.52, 0.01, 0.39). Both edges of the gap belong to the majority spin. The valence bands are as high at the zone-boundary point k = (0.5, 0.5, 0), to within 0.01 eV. The conduction bands are as low at the zone-boundary point k = (0, 1, 0), to within 0.01 eV. Here k is in the reciprocal axes of the conventional cell."]}, "run_times": {"relaxation_and_ground_state": ["The learned potential PET-OMat, first guess at the structure, which DFT may not use (9 atoms): 8 s on 4 vCPUs (AMD EPYC).", "Our DFT code, r²SCAN+U single point, 29 runs (spin-polarised): from 28 s (9 atoms, 3×3×3 k-mesh, light settings) to 7.9 min (9 atoms, 48 k-points) on 4 vCPUs, summing to 43 min.", "Our DFT code, r²SCAN+U search for the lowest filling of the orbitals, 3 runs (9 atoms, 12 k-points, spin-polarised, light settings): 35 s to 6.0 min each on 4 vCPUs (Intel Xeon), summing to 11 min.", "Our DFT code, r²SCAN+U relaxation (9 atoms, 48 k-points, spin-polarised, 7 steps): 8.5 min on 4 vCPUs (Intel Xeon).", "Our DFT code, r²SCAN+U relaxation, 5 runs (spin-polarised): from 2.8 min (9 atoms, 144 k-points, 4 steps) to 8.8 min (18 atoms, 72 k-points, 4 steps) on 16 vCPUs (Intel Xeon), summing to 25 min.", "Our DFT code, r²SCAN+U single point with band energies, 2 runs (9 atoms, 144 k-points, spin-polarised): 64 s (bands at 78 k-points) and 81 s (bands at 49 k-points) on 16 vCPUs (Intel Xeon).", "Our DFT code, r²SCAN+U single point with band energies (9 atoms, 3×3×3 k-mesh, bands at 18 k-points, spin-polarised): 55 s on 4 vCPUs (Intel Xeon).", "Our DFT code, r²SCAN+U+SOC single point with band energies, 2 runs (9 atoms, 3×3×3 k-mesh): 2.2 min (bands at 18 k-points) and 8.8 min (with a search for the band edges over many further k-points) on 16 vCPUs (Intel Xeon).", "Together these used 14 vCPU-hours."]}}